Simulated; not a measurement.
{"formula": "PbReO4Cl", "space_group": "Pmn2_1", "property": "quasiparticle band gap", "method": {"name": "G₀W₀ from r²SCAN with the DFT code's correction for the incomplete basis, without phonons or spin–orbit coupling, but for the values that name the coupling", "program": "The DFT code, with the basis correction from", "known_error": "In our tests on 13 compounds of Ru, Pd, Os, Ir or Pt, G₀W₀ from r²SCAN with the basis correction and the self-energy's diagonal alone missed 8 measured band gaps by 0.1 eV on average (by 13% in the median) and by 0.3 at worst, and was too wide in 5 and too narrow in 3. It lay from 0.12 eV below to 0.54 eV above the 5 measured optical gaps, which excitons can lower, and differed from them by 10% in the median. Spin–orbit coupling was included in those tests. No compound of Re was in those tests. No compound in those tests contains O or Cl, or has a measured gap over 2 eV, so the error may be larger here. In our tests on 47 oxides of early transition metals, with an extrapolated basis, G₀W₀ from r²SCAN was nearly always too wide: by 0.3 eV on average against ten band gaps, and by 1.2 against 37 edges of absorption."}, "notes": ["For the gap with spin–orbit coupling, each band edge is moved as the coupling moves it in r²SCAN.", "Excitons absorb light below this gap: by some tens of meV in a covalent semiconductor, by up to several tenths of an eV in an oxide, and by 1 to 4 eV where molecular ions or separate groups, such as NO₂⁻ or VO₄³⁻, hold them.", "Coordinates of k are in the reciprocal axes of the conventional cell."], "values": {"band_gap_eV": 5.69, "gap_type": "indirect", "valence_top_at": "Γ", "conduction_bottom_at": "zone-boundary point k = (0.5, 0, 0.5)", "least_direct_gap_eV": 5.83, "least_direct_gap_at": "near k = (0.29, 0.06, 0.45)", "numerical_error_eV": 0.25, "quasiparticle_weight_at_valence_top": 0.78, "quasiparticle_weight_at_conduction_bottom": 0.79, "gap_between_the_same_states_in_r²SCAN_eV": 3.78, "gap_between_the_same_states_with_bare_exchange_eV": 12.0, "band_gap_with_spin_orbit_eV": 5.37, "conduction_bottom_with_spin_orbit_at": "near k = (0.29, 0.06, 0.45)", "least_direct_gap_with_spin_orbit_eV": 5.5}, "structure": {"cell": {"a": 5.718, "b": 9.446, "c": 4.516}, "sites": [["Pb", "2a", 0, 0.1774, 0], ["Re", "2a", 0, 0.6301, 0.0079], ["O", "2a", 0, 0.4559, 0.8926], ["O", "2a", 0, 0.6291, 0.3868], ["O", "4b", 0.2483, 0.2807, 0.3981], ["Cl", "2a", 0, 0.9632, 0.4337]], "relaxed_in": "r²SCAN", "starting_structure": "a measured one from the Crystallography Open Database"}, "ground_state": {"method": "r²SCAN", "program": "dft", "energy_above_hull_meV_per_atom": 0, "band_gap_eV": 3.78, "band_gap_with_spin_orbit_eV": 3.48, "magnetic_order": "none"}, "notes_on_the_results": {"notes": ["On 32 k-points, with the screening and the empty bands cut off at 100 eV, G₀W₀'s gap is an unconverged 5.91 eV between the final edge states. Extrapolating the mesh, from 16 and 32 points, changes that by 0.00 eV. The DFT code's own correction for the incomplete basis, taken from two further runs on that finer mesh, one without it and one with it and with the program's own choice of bands and screening cutoff, changes it by −0.22 eV. The numerical error is about ±0.25 eV, mostly from the basis. The basis's share of that error isn't measured for this crystal, but is taken as 40% of the correction, and at least 0.25 eV.", "The compact d levels of Re converge very slowly with the basis in GW, so where they form a band edge, the gap rests on the DFT code's correction for that basis, and may be off by a few tenths of an eV. Its accuracy isn't established for Re, where the error may be larger.", "As is usual, this G₀W₀ takes only the self-energy's diagonal, and linearises the quasiparticle equation. The weights Z are from the runs without the basis correction.", "The DFT code gives the quasiparticle levels and their correction for the basis, and our own scripts extrapolate them in k-points and interpolate them onto a denser mesh of k-points."]}, "run_times": {"this_property": ["G₀W₀@r²SCAN quasiparticle energies with their ground state (14 atoms, 16 k-points, 614 bands, 100 eV screening cutoff): 68 s on 4 vCPUs (Intel Xeon).", "G₀W₀@r²SCAN quasiparticle energies with their ground state (14 atoms, 32 k-points, 614 bands, 100 eV screening cutoff): 1.7 min on 16 vCPUs (Intel Xeon).", "r²SCAN single point with band energies, 2 runs (14 atoms, 40 k-points): 8 s (bands at 7 k-points) and 10 s (bands at 2 k-points) on 4 vCPUs (Intel Xeon).", "G₀W₀@r²SCAN quasiparticle energies without the basis correction, with their ground state (14 atoms, 32 k-points, 614 bands, 100 eV screening cutoff): 1.8 min on 4 vCPUs (Intel Xeon).", "G₀W₀@r²SCAN quasiparticle energies with the basis correction, with their ground state (14 atoms, 32 k-points, 392 bands, 100 eV screening cutoff): 1.7 min on 4 vCPUs (Intel Xeon).", "r²SCAN+SOC single point with band energies (14 atoms, 40 k-points, with a search for the band edges over many further k-points): 22 s on 16 vCPUs (Intel Xeon).", "Together these used 52 vCPU-minutes."]}}